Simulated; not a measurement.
{"formula": "BaMnO3", "space_group": "P6_3cm", "property": "piezoelectric response", "method": {"name": "r²SCAN+U (U = 1.7 eV on Mn), from the Berry phases and stresses of strained cells, the Born charges and the vibrations at Γ, at 0 K, with those charges from Berry phases, and with the electronic permittivity in HSE06, in its magnetic order and averaged over that order's domains", "program": "dft", "known_error": "In our tests of r²SCAN on three crystals like wurtzite, d₃₃ was 2 to 20% from the measured one, and a soft crystal's coefficients, or those whose electrons' and atoms' parts largely cancel, can be much further off; none of those tests was on a magnet."}, "notes": ["Perturbation theory here doesn't take r²SCAN with spin, so the electronic permittivity, on which k² and g rest in part, is HSE06's. In our tests HSE06's electronic permittivity was 5% below the measured one in MnO, and 7 to 25% below PBEsol+U's in four oxides.", "The coefficients are the independent ones of one structural domain, in Voigt's notation, with x along a and y in the plane of a and b. e is for a held strain, and d for a free crystal. Both change sign in the inverted crystal.", "The remaining notes are on the crystal's structure and ground state.", "In our tests on oxides, the gap in r²SCAN with a U missed measured ones by 0.5 eV on average, and was about as often too wide as too narrow.", "r²SCAN+U can choose the wrong magnetic order, or give one to a crystal that really has none."], "caution": "Some of these results are doubtful; see the notes after them.", "structure": {"cell": {"a": 9.906, "c": 4.868}, "sites": [["Ba", "6c", 0.3338, 0, 0], ["Mn", "2a", 0, 0, 0.1899], ["Mn", "4b", "1/3", "2/3", 0.2934], ["O", "6c", 0.1477, 0, 0.4378], ["O", "12d", 0.1856, 0.5188, 0.545]], "relaxed_in": "r²SCAN+U (U = 1.7 eV on Mn)", "starting_structure": "a calculated one from the Alexandria database"}, "values": {"largest_longitudinal_e_C_per_m2": 1.52, "largest_longitudinal_d_pC_per_N": 7.4, "largest_shear_d_pC_per_N": 4.2, "size_of_hydrostatic_d_pC_per_N": 10.5, "largest_longitudinal_g_mV_m_per_N": 17.9, "largest_thickness_coupling_k2_percent": null, "largest_shear_thickness_coupling_k2_percent": null, "largest_clamped_film_e31f_C_per_m2": 0.32, "largest_harvesting_figure_GPa": 0.25, "e_C_per_m2": {"e15": -0.03, "e31": -0.42, "e33": -1.52}, "d_pC_per_N": {"d15": -2.0, "d31": -1.5, "d33": -7.4}, "elastic_constants_GPa": {"C11": 154, "C12": 58.0, "C13": 13.0, "C33": 200, "C44": 13.8}}, "ground_state": {"method": "r²SCAN+U", "program": "dft", "energy_above_hull_meV_per_atom": 0, "magnetic_order": "antiferromagnetic"}, "notes_on_the_results": {"notes": ["The longitudinal e is largest in size along c, at −1.52 C/m². Of that, 0.00 comes from the electrons with the atoms held, and −1.52 from the atoms' shifts, to which the vibration at 46 cm⁻¹ (51% Mn and 44% O, by kinetic energy) gives −1.89.", "The coupling k² of a plate's longitudinal thickness vibration is too unsure to count as a result, since a strain or a vibration is so soft that a small error in its stiffness would change it by more than a quarter. A shear thickness vibration's k² is too unsure to count as a result, since a small error in the forces would change it by more than a quarter.", "In a film that its substrate holds in the plane, the transverse coefficient e₃₁,f, which is the charge on its faces for a stretch in the plane, is up to 0.32 C/m² in size, with the film's normal along c. With that normal, e₃₁,f is −0.32 C/m² for any stretch in the plane. Of the −0.32, 0.00 comes from the electrons with the atoms held, and −0.32 from the atoms' shifts, to which the vibration at 46 cm⁻¹ (51% Mn and 44% O, by kinetic energy) gives −0.40. The harvesting figure e₃₁,f²/ε is up to 0.25 GPa, with the normal along c, where the film's relative permittivity is 46.7.", "In size, the largest longitudinal d is 7.4 pC/N, along c. The largest voltage coefficient g of a plate with electrodes on its faces, which is d over the free crystal's permittivity, both along its normal, is 17.9 mV m/N, along c. The largest shear coefficient of any cut is 4.2 pC/N in size, with the field along any direction 40° from c, and the shear in a plane that contains the field. The hydrostatic coefficient, which is the polarisation that an equal pressure on all sides gives, is 10.5 pC/N in size. For a field along the polar axis, in whichever sense gives the larger result, the least of the three principal strain coefficients is 1.5 pC/N, so the crystal swells in every direction.", "Those oversensitive figures came out as follows: the longitudinal k² 2.8% and the shear k² 1.2%.", "The lowest vibration at Γ, at 23 cm⁻¹, is too near zero to tell whether the crystal would distort.", "For comparison, the crystal was relaxed again and calculated wholly in PBEsol, with a U of 3.9 eV on Mn. Its volume there is 1.3% smaller. Its gap on the k-mesh is then 2.45 eV. That gives a largest longitudinal e of 1.15 C/m² and d of 5.7 pC/N. That relaxation, and any run in PBEsol with phonons or Berry phases, count in this record's times, but not in its values."]}, "run_times": {"this_property": ["r²SCAN+U finite-difference Γ-point phonons with their ground state (30 atoms, 54 k-points, spin-polarised): 94 min on 16 vCPUs (Intel Xeon).", "r²SCAN+U single point with Berry-phase polarisation, 36 runs (30 atoms, spin-polarised): from 14 s (54 k-points) to 2.1 min (45 k-points) on 16 vCPUs, summing to 21 min.", "HSE06 single point (30 atoms, 16 k-points, spin-polarised): 95 s on 16 vCPUs (Intel Xeon).", "HSE06 DFPT permittivity and Born charges with their ground state (30 atoms, 16 k-points, further k-points of its own for the field's response, spin-polarised): 9.0 min on 32 vCPUs (AMD EPYC).", "PBEsol+U single point (30 atoms, 45 k-points, spin-polarised): 41 s on 4 vCPUs (AMD EPYC).", "PBEsol+U single point (30 atoms, 128 k-points, spin-polarised): 46 s on 16 vCPUs (Intel Xeon).", "PBEsol+U relaxation (30 atoms, 45 k-points, spin-polarised, 6 steps): 68 s on 16 vCPUs (Intel Xeon).", "PBEsol+U single point with band energies, 2 runs (30 atoms, 128 k-points, spin-polarised): 36 s (bands at 4 k-points) and 86 s (bands at 68 k-points) on 16 vCPUs (Intel Xeon).", "PBEsol+U DFPT Γ-point phonons, permittivity and Born charges with their ground state (30 atoms, 54 k-points, further k-points of its own for the field's response, spin-polarised): 8.0 min on 16 vCPUs (Intel Xeon).", "PBEsol+U single point with Berry-phase polarisation (30 atoms, 45 k-points, spin-polarised): 21 s on 4 vCPUs (AMD EPYC).", "PBEsol+U single point with Berry-phase polarisation, 4 runs (30 atoms, 45 k-points, spin-polarised): 15 to 16 s each on 16 vCPUs (AMD EPYC), summing to 62 s.", "Together these used 40 vCPU-hours."]}}